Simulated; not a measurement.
{"guest": "Mo", "face": "Ru(0001)", "about": "Mo in place of Ru, from the face inwards. That bears on whether it gathers at the face of a growing film of Ru, or is buried in it. The face was cut from the crystal with a = 2.71, c = 4.28 Å.", "method": "Plane-wave PAW DFT in VASP 6.6.1, with its usual datasets at 450 eV. rev-vdW-DF2 made the structures, from the proposals of the learned potential PET-MAD. RPBE, BEEF-vdW and r²SCAN+rVV10 are single points on those, with all lengths scaled to each one's own lattice. The face is an ideal one, in a small cell with no other defect, and energies are electronic unless they say otherwise. The slab is Ru54, 10.6 Å thick with its lowest 18 atoms held, in a cell of 0.57 nm² by 24.2 Å. Its k-mesh is 3×3 for structures and 4×4 shifted for energies, which are extrapolated from a Gaussian smearing of 0.2 eV, and have a dipole correction. The slab's runs have no spin, and each state was tested for a magnet from one start in rev-vdW-DF2. Against rev-vdW-DF2's, lengths are +0.9% in RPBE, +0.8% in BEEF-vdW, -0.3% in r²SCAN+rVV10. The guest is counted from solid Mo, and the atom that it replaces from solid Ru.", "search": "One Ru atom was replaced in each of 3 of its planes. At each site, PET-MAD relaxed 32 starts up to 1.5 Å off the site, and DFT the lowest one or two that stayed within 2.4 Å of it and left the other atoms on theirs. Any structure in which whole planes of the film had slid was set aside, even if lower, since these values are for the unfaulted film. The guest may be lower between the atoms, on top of the face, or where a neighbour has filled the site, none of which is sought here, and nor is any barrier.", "known_errors": ["Our check against measurements, mostly quoted ones, had only lone atoms in pure metals, with no halogen and only two on a lattice site. It added the interstitials' zero-point energies. For the deepest H's energy against the enthalpy of solution in the bulk, in 14 cases (H), rev-vdW-DF2 was off by a mean 0.11 eV (24% of their mean size), and by 21% in the changes between them, which met our mark. The first figure is 42% in RPBE, 52% in BEEF-vdW and 23% in r²SCAN+rVV10. For the face's state against the deepest, beside the enthalpy of segregation, in 15 cases (C, S, Si and H), rev-vdW-DF2 was off by a mean 0.29 eV (23% of their mean size), and by 56% in the changes between them, which missed our mark. The first figure is 25% in RPBE, 25% in BEEF-vdW and 30% in r²SCAN+rVV10. Those on a lattice site were off by 0.70 eV (50%) and 0.75 eV (79%), against measurements that we had marked beforehand as weak.", "In random samples, the differences between a case's states and tops moved by a mean 0.01 eV (1% of their mean size) and at most 0.10 eV, in 174 cases, with two more k-points each way in rev-vdW-DF2. Lone atoms' formation energies then moved by a mean 0.01 eV (1% of their mean size) and at most 0.14 eV, in 171 cases. The Bader charges' grid wasn't tested.", "Our DFT code, a second code with its own datasets, differed on the energies between states and tops by a mean 0.02 eV (1% of their mean size) and at most 0.14 eV, in 122 cases, and in r²SCAN+rVV10 by a mean 0.02 eV (1% of their mean size) and at most 0.15 eV, in 122 cases. It didn't repeat the formation energies.", "On lattice sites, a larger slab moved those differences in rev-vdW-DF2 by a mean 0.11 eV (13% of their mean size) and at most 0.53 eV, in 18 cases, and the formation energies by a mean 0.09 eV (5% of their mean size) and at most 0.59 eV, in 20 cases.", "Between the atoms, a larger slab moved those differences in rev-vdW-DF2 by a mean 0.08 eV (4% of their mean size) and at most 0.37 eV, in 9 cases, and the formation energies by a mean 0.05 eV (4% of their mean size) and at most 0.20 eV, in 9 cases.", "With three times the starts, on the same potential, 1 of 119 states and 1 of 15 tops were new or over 0.05 eV lower."], "sites": [{"site_under_the_outermost_atoms_Å": 0.0, "the_guest_lies": "in the site", "formation_energy_eV": {"rev-vdW-DF2": -0.31, "RPBE": -0.25, "BEEF-vdW": -0.23, "r²SCAN+rVV10": -0.31, "range": "0.08 eV, 29% of their mean size", "signs": "agree"}, "energy_over_that_at_4.2_Å_eV": {"rev-vdW-DF2": -0.08, "RPBE": -0.04, "BEEF-vdW": -0.01, "r²SCAN+rVV10": -0.11, "range": "0.10 eV, of values near zero", "signs": "too near zero to tell"}, "in_rev-vdW-DF2": {"move_off_the_site_Å": 0.02, "height_over_the_clean_face's_outermost_atoms_Å": 0.02, "nearest_neighbours_Å": {"Ru": [2.59, 2.59, 2.59, 2.72, 2.72, 2.72, 2.72, 2.72, 2.72]}, "bader_charge_e": 0.64, "largest_move_of_a_film_atom_Å": 0.02, "it_and_its_neighbours_Å": "Mo 0.00 0.00 0.02; Ru 1.35 0.78 -2.05; Ru 0.00 -1.56 -2.05; Ru -1.35 0.78 -2.05; Ru -1.37 -2.36 0.01; Ru 1.36 2.36 0.01; Ru -2.72 0.00 0.01; Ru 2.72 0.00 0.01; Ru -1.36 2.36 0.01; Ru 1.37 -2.36 0.01"}}, {"site_under_the_outermost_atoms_Å": 2.1, "the_guest_lies": "in the site", "formation_energy_eV": {"rev-vdW-DF2": -0.61, "RPBE": -0.6, "BEEF-vdW": -0.61, "r²SCAN+rVV10": -0.62, "range": "0.02 eV, 3% of their mean size", "signs": "agree"}, "energy_over_that_at_4.2_Å_eV": {"rev-vdW-DF2": -0.38, "RPBE": -0.39, "BEEF-vdW": -0.39, "r²SCAN+rVV10": -0.42, "range": "0.04 eV, 10% of their mean size", "signs": "agree"}, "in_rev-vdW-DF2": {"move_off_the_site_Å": 0.04, "height_over_the_clean_face's_outermost_atoms_Å": -2.01, "nearest_neighbours_Å": {"Ru": [2.58, 2.58, 2.58, 2.69, 2.69, 2.69, 2.71, 2.71, 2.71, 2.71, 2.71, 2.71]}, "bader_charge_e": 0.82, "largest_move_of_a_film_atom_Å": 0.03, "it_and_its_neighbours_Å": "Mo 0.00 0.00 -2.01; Ru -1.36 -0.78 0.03; Ru 0.00 1.57 0.03; Ru 1.36 -0.78 0.03; Ru 0.00 1.57 -4.20; Ru -1.36 -0.78 -4.20; Ru 1.36 -0.79 -4.20; Ru 2.71 0.00 -2.05; Ru -1.36 2.35 -2.04; Ru -1.35 -2.35 -2.04; Ru 1.35 -2.35 -2.05; Ru -2.71 0.00 -2.04; Ru 1.36 2.35 -2.05"}}, {"site_under_the_outermost_atoms_Å": 4.2, "the_guest_lies": "in the site", "formation_energy_eV": {"rev-vdW-DF2": -0.23, "RPBE": -0.21, "BEEF-vdW": -0.22, "r²SCAN+rVV10": -0.2, "range": "0.03 eV, 14% of their mean size", "signs": "agree"}, "in_rev-vdW-DF2": {"move_off_the_site_Å": 0.01, "height_over_the_clean_face's_outermost_atoms_Å": -4.18, "nearest_neighbours_Å": {"Ru": [2.66, 2.66, 2.66, 2.69, 2.69, 2.69, 2.71, 2.71, 2.71, 2.71, 2.71, 2.72]}, "bader_charge_e": 0.74, "largest_move_of_a_film_atom_Å": 0.03, "it_and_its_neighbours_Å": "Mo 0.00 0.00 -4.18; Ru 1.36 0.78 -2.03; Ru -1.36 0.78 -2.03; Ru 0.00 -1.57 -2.03; Ru 1.36 0.78 -6.36; Ru 0.00 -1.57 -6.36; Ru -1.36 0.78 -6.36; Ru -1.36 -2.35 -4.18; Ru 1.35 2.35 -4.18; Ru -2.71 0.00 -4.18; Ru 1.36 -2.35 -4.18; Ru 2.71 0.00 -4.18; Ru -1.36 2.35 -4.18"}}], "run_times": ["rev-vdW-DF2 single points on a crystal at several volumes in VASP, 2 runs (1 to 2 atoms): 353 to 370 s each on 16 vCPUs (AMD EPYC).", "RPBE single points on a crystal at several volumes in VASP, 2 runs (1 to 2 atoms): 25 to 45 s each on 16 vCPUs (AMD EPYC).", "BEEF-vdW single points on a crystal at several volumes in VASP, 2 runs (1 to 2 atoms): 384 to 420 s each on 16 vCPUs (AMD EPYC).", "r²SCAN+rVV10 single points on a crystal at several volumes in VASP, 2 runs (1 to 2 atoms): 94 to 132 s each on 16 vCPUs (AMD EPYC).", "a search with the learned potential PET-MAD, 4 runs (54 atoms): 35 to 49 s each on 16 vCPUs (AMD EPYC, Intel Xeon).", "rev-vdW-DF2 relaxation of a slab in VASP, with the learned potential PET-MAD choosing the steps, 5 runs (54 atoms): 1,030 to 1,342 s each on 16 vCPUs (AMD EPYC, Intel Xeon).", "rev-vdW-DF2 single point on a slab in VASP, with Bader's charges by critic2, 4 runs (54 atoms): 633 to 938 s each on 16 vCPUs (AMD EPYC).", "RPBE, BEEF-vdW and r²SCAN+rVV10 single points on a slab in VASP, 4 runs (54 atoms): 3,386 to 4,153 s each on 16 vCPUs (AMD EPYC, Intel Xeon).", "rev-vdW-DF2 test for spin in VASP, 4 runs (54 atoms): 2,166 to 10,838 s each on 16 vCPUs (AMD EPYC, Intel Xeon)."]}